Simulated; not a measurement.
{"formula": "TiPt8Zn2", "space_group": "C2/m", "property": "optical response and colour of a metal", "method": {"name": "r²SCAN", "program": "dft", "known_error": "In our tests on 21 metals, its reflectance near 633 nm missed the measured one by 4 percentage points in the median, but by 19 to 28 in copper, TiN and AuAl₂, and in an earlier test by 38 in VN."}, "notes": ["The spectrum is that of independent particles, without local fields or spin–orbit coupling. The free electrons' damping isn't calculated, but taken as 0.1 eV. The transitions between bands are smeared by 0.1 eV, and their lifetimes, which would smooth peaks and dips, are left out.", "A reflectance is a flat surface's at normal incidence, and the colour is that of its mirror reflection in daylight. They and ε are means over polarisations. The film is free-standing and has that mean ε, and the sunlight is AM1.5G. The sphere is far smaller than the wavelength, and a value for a range is a mean over photon energy.", "The lowest plasmon is taken as the first energy at which ε₁ rises through zero with an ε₂ under 2, or under 5 if that zero is sharp."], "values": {"unscreened_plasma_energy_of_free_electrons_eV": 3.07, "least_unscreened_plasma_energy_over_polarisations_eV": 3.0, "polarisation_of_plasmon_and_onset": "none, as they are those of the mean ε", "lowest_plasmon_eV": null, "interband_onset_eV": null, "reflectance_percent": {"450 nm": 64, "550 nm": 63, "633 nm": 63, "650 nm": 63}, "permittivity_at_633_nm": {"ε1": -1.5, "ε2": 35}, "interband_ε2": {"0.5 eV": 81, "0.75 eV": 62, "1 eV": 51, "1.25 eV": 47, "1.5 eV": 38, "2 eV": 34, "3 eV": 18, "5 eV": 6.0}, "plasmonic_quality_−ε1/ε2_at_633_nm": 0.04, "colour_CIELAB": {"L*": 84, "a*": 0, "b*": 0, "C*": 1}, "sunlight_absorbed_by_an_opaque_piece_percent": 35, "daylight_through_a_10_nm_film_percent": 13, "width_of_hyperbolic_range_eV": 0.0, "absorption_of_a_small_sphere_in_water_um2_per_um3": {"400 to 700 nm": 10, "700 to 1350 nm": 3.4}, "mean_interband_ε2_from_800_to_2500_nm": 54}, "structure": {"cell": {"a": 13.957, "b": 3.961, "c": 6.219, "beta": 107.22}, "sites": [["Ti", "2a", 0, 0, 0], ["Pt", "4i", 0.0963, 0, 0.4514], ["Pt", "4i", 0.1809, 0, 0.9245], ["Pt", "4i", 0.3635, 0, 0.8149], ["Pt", "4i", 0.4535, 0, 0.2751], ["Zn", "4i", 0.276, 0, 0.3605]], "relaxed_in": "r²SCAN", "starting_structure": "a calculated one from the Alexandria database"}, "ground_state": {"method": "r²SCAN", "program": "dft", "energy_above_hull_meV_per_atom": 97, "magnetic_order": "none"}, "notes_on_the_results": {"notes": ["The free electrons' plasma energy is 3.07 eV (3.2 at 28° from a, 3.0 along b and 3.0 at 45° from c). The mean ε₁ first rises through zero at 0.85 eV, but with an ε₂ of 54 that is too damped to count as a plasmon. The mean ε has no plasmon up to 24 eV.", "The mean ε₂ of the transitions between bands is already over 1 at 0.3 eV, the lowest energy that is looked at, so no onset is given.", "At 633 nm, by axis, ε is −6.0 + 36i along b, −0.37 + 32i at 29° from a and 1.8 + 36i at 12° from c. Depending on the polarisation, the reflectance runs from 61 to 66%, a contrast of 4 points by the unrounded values.", "The absorption of a small sphere of it in water has no strong, clear peak between 0.5 and 5 eV, but rises to 86 μm² per μm³ by 5 eV. The sphere's plasmon needs ε₁ near −3.5 and a small ε₂.", "From 0.52 eV to 1.56 eV, ε₁ is negative for one polarisation and positive for another, and that is the widest of several such stretches. But to count as hyperbolic it has to be larger in size than ε₂ in both, and no such range is 0.05 eV wide. Within that stretch it comes nearest at 1.16 eV, where ε is −7.5 + 48i at 15° from a and 7.2 + 47i along b."]}, "run_times": {"this_property": ["r²SCAN single point with independent-particle optics (11 atoms, 432 k-points, 187 bands, k·p interpolation between the k-points): 2.0 min on 16 vCPUs (Intel Xeon)."]}}